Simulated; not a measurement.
{"formula": "NaH", "space_group": "Fm-3m", "property": "relaxed structure and ground state", "method": {"name": "PBE", "program": "dft", "in_general": "The crystal is relaxed with density functional theory in a plane-wave PAW code, using PBE, a GGA functional, with spin. DFT starts from a learned potential's guess (PET-MAD or PET-OMat) where that lies near the starting structure, and from the starting structure too where the guess goes far. A few collinear magnetic orders are tried wherever a moment survives, and the relaxation keeps the starting symmetry unless such an order lowers it. All this is at 0 K, for perfectly ordered crystals, without zero-point energy, spin–orbit coupling, a Hubbard U or long-range dispersion forces."}, "structure": {"cell": {"a": 4.831}, "sites": [["Na", "4a", 0, 0, 0], ["H", "4b", 0.5, 0.5, 0.5]], "relaxed_in": "PBE", "starting_structure": "a measured one from the Crystallography Open Database", "before_relaxation": {"space_group": "Fm-3m", "cell": {"a": 4.88}, "sites": [["Na", "4a", 0, 0, 0], ["H", "4b", 0.5, 0.5, 0.5]]}}, "values": {"volume_Å3_per_atom": 14.1, "density_g_per_cm3": 1.41, "formation_energy_eV_per_atom": -0.196, "band_gap_eV": 3.76, "least_direct_gap_eV": 4.62, "magnetic_order": "none"}, "measured": ["Measured at an unlisted temperature: a = 4.880 Å (Wyckoff, Crystal Structures, volume 1, 1963; COD 9008680). The relaxed volume is 3.0% smaller."], "notes_on_the_results": {"notes": ["Relaxed NaH: space group Fm-3m, 2 atoms in the primitive cell, 14.10 Å³ per atom, 1.41 g/cm³", "Neighbours: Na has 6 H at 2.42 Å [NaH₆ octahedron]. H has 6 Na at 2.42 Å. The shortest Na–Na distance is 3.42 Å.", "Formation energy: −0.196 eV per atom, from bcc Na (space group Im-3m) and H₂ molecules.", "Magnetism: no moments survive from a start with parallel spins.", "Band gap (PBE): 3.76 eV, indirect, from W to L. The least direct gap is 4.62 eV, at L."]}, "run_times": {"this_calculation": ["PBE single point, 2 runs (2 atoms): 1 s (7×7×7 k-mesh, spin-polarised) and 1 s (11×11×11 k-mesh) on 4 vCPUs (Intel Xeon).", "PBE relaxation (2 atoms, 7×7×7 k-mesh, 4 steps): 1 s on 4 vCPUs (Intel Xeon).", "PBE single point with band energies, 2 runs (2 atoms, 7×7×7 k-mesh): 1 s (bands at 74 k-points) and 1 s (bands at 6 k-points) on 4 vCPUs (Intel Xeon).", "Together these used 20 vCPU-seconds."]}}